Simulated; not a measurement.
{"formula": "RbTi2Cl6", "space_group": "C2/m", "property": "magnetic ordering temperature, exchange couplings and magnons", "method": {"name": "r²SCAN+U+rVV10 (U = 1.4 eV on Ti) fit to collinear orders' energies, with a classical Monte Carlo", "program": "The DFT code and UppASD 6.0.2", "known_error": "On oxides and fluorides with a U it was mostly too low, and came within a quarter of the measured ordering temperature for 7 of 9 in our first test but only 1 of 11 in a second, where it gave 0.1 to 2 times the measured one, and it was far too high for a ferromagnetic iodide."}, "notes": ["These values belong to the calculated collinear order, which may well not be the real one, and another order would have others.", "The couplings are from the energies of collinear orders, with the relaxed crystal held. 15 runs were made, in cells of up to 18 atoms. The k-meshes have 36 to 72 points.", "The Curie–Weiss temperature is much rougher than an ordering temperature, and can have the wrong sign where couplings compete.", "A coupling's neighbours are the number of such pairs that an atom of its first site has, on average.", "With the same couplings, quantum spins S would have mean-field and Curie–Weiss temperatures (S + 1)/S times as large as these classical ones.", "With a U the couplings and magnons may still be too strong. Classical spins order too low, which can hide that in the temperature.", "The remaining notes are on the crystal's structure and ground state.", "In our tests on five chlorides and bromides, the gap in r²SCAN with a U was up to 1.5 eV too narrow.", "r²SCAN+U+rVV10 can choose the wrong magnetic order, or give one to a crystal that really has none.", "A U can give moments to a compound with one d electron that really has none, as it does the metal SrVO₃, and VO₂, whose ions really pair.", "With a U, an order of the d orbitals can distort a crystal far more than it really does."], "caution": "The crystal's structure or ground state is in some doubt; see the notes after the results.", "values": {"curie_temperature_K": null, "mean_field_temperature_K": null, "curie_weiss_temperature_K": 487, "model_keeps_the_order": true, "magnon_bandwidth_meV": null, "mean_spins_with_what_they_induce_μB": {"Ti": 1.5}, "chief_couplings": [{"pair": "Ti–Ti", "distance_Å": 3.42, "neighbours": 1, "J_meV": 123.1}, {"pair": "Ti–Ti", "distance_Å": 3.75, "neighbours": 2, "J_meV": 9.3}, {"pair": "Ti–Ti", "distance_Å": 6.26, "neighbours": 4, "J_meV": -3.9}, {"pair": "Ti–Ti", "distance_Å": 6.39, "neighbours": 2, "J_meV": -5.4}, {"pair": "Ti–Ti", "distance_Å": 7.25, "neighbours": 2, "J_meV": 5.3}]}, "structure": {"cell": {"a": 6.388, "b": 10.772, "c": 7.497, "beta": 90.92}, "sites": [["Rb", "2a", 0, 0, 0], ["Ti", "4h", 0, 0.3411, 0.5], ["Cl", "4i", 0.3693, 0, 0.7056], ["Cl", "8j", 0.1705, 0.1756, 0.3173]], "relaxed_in": "r²SCAN+U+rVV10 (U = 1.4 eV on Ti)", "starting_structure": "a calculated one from the Alexandria database"}, "ground_state": {"method": "r²SCAN+U+rVV10", "program": "dft", "energy_above_hull_meV_per_atom": 20, "magnetic_order": "ferromagnetic", "kind_of_order_is_decided_in_this_method": false}, "notes_on_the_results": {"notes": ["They are fitted to E = −Σ J e·e over pairs of unit vectors, so a positive J favours parallel spins. There are 6 couplings, out to 7.5 Å, which take in those of longer bonds. Of the couplings, 1 is too small to tell from none, and taken as none. The fit has no separate term for one bond within that reach, at 7.35 Å, so its coupling is either missing or taken in by others. The fit misses the energies by 0.08 meV per spin, where those energies span 150 meV per spin.", "All of one atom's couplings add up to: Ti +126 meV.", "In the model this order is stable against every small turn, so no spiral, canting or other order lies lower.", "In a classical Monte Carlo (UppASD) it is disordered even at a twenty-fifth of the 487 K of mean field, so no ordering temperature or magnons are given.", "The remaining notes are on the crystal's structure and ground state.", "The crystal's relaxation began in space group P-31m with 9 atoms in the primitive cell, and didn't keep that symmetry.", "The magnetic order is undecided, since the lowest states are too close to rank with confidence."]}, "run_times": {"this_property": ["r²SCAN+U+rVV10 single point, 2 runs (9 atoms, 72 k-points, spin-polarised): 25 to 79 s each on 4 vCPUs (Intel Xeon).", "r²SCAN+U+rVV10 single point, 13 runs (18 atoms, spin-polarised): from 7 s to 35 s (both of those: 36 k-points) on 16 vCPUs, summing to 4.1 min.", "UppASD, classical Heisenberg Monte Carlo temperature scan with the model's ground state and spin waves (2 spins and 11 couplings per cell, supercells of some thousands of spins): 11 s on 16 vCPUs (AMD EPYC).", "Together these used 76 vCPU-minutes."]}}